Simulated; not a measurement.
{"subject": "Diffusion of one Re adatom on Ta(100)", "series": ["Adatoms on Ta(100), in which the adatom changes", "Re adatoms on metals' bcc (100) faces, in which the substrate's metal changes"], "substrate": "The cell has Ta₉₆ and one adatom, in 13.18 × 13.18 Å at 90°, and is 23.7 Å high. It was cut from the bcc crystal (a = 3.294 Å in r²SCAN+rVV10), and its lowest 32 atoms are held. The clean slab was relaxed in each semilocal method, also from one random shake, which found nothing lower by over 0.02 eV. No other reconstruction was tried, whatever the real face does.", "method": {"r²SCAN+rVV10": "Plane-wave PAW in the DFT code, with a cutoff of 450 eV (the middle of a smooth one), 3 × 3 k-points centred on Γ, Gaussian smearing of 0.15 eV extrapolated to zero, and a dipole correction. Sites and saddles were run without spin, unless a test of each found a lower magnetic state. Each site and saddle is converged to 0.03 eV/Å on DFT's own forces, and each saddle's DFT curvature along its path is negative or nearly zero, unless a doubt says otherwise. Forces had an SCF tolerance of 1e-6 eV an atom, which is looser than the default. Each energy had the default, and the program's search for lower electronic states.", "PBEsol": "Converged in the same way at its own lattice constant (-0.4%), with a cutoff of 420 eV. Its points began at r²SCAN+rVV10's, and it had no search of its own for other sites or paths.", "RPBE": "Converged in the same way at its own lattice constant (+1.4%), with a cutoff of 420 eV. Its points began at r²SCAN+rVV10's, and it had no search of its own for other sites or paths.", "search": "The learned potential PET-MAD-S v1.6.0 and then PET-OMat-S v1.0.0, corrected to this case's 25 r²SCAN+rVV10 points, proposed the structures. From 5 unlike places it found 1 site and traced 1 path between sites, and 2 exchanges with one surface atom, of which DFT followed the lowest if it came within about 0.6 eV of the hops. Every energy here is DFT's, but which sites a saddle joins, and the stability of each point in other directions, rest on that corrected potential.", "left_out": "The energies have no zero-point or thermal part, and no spin–orbit coupling. The cell is neutral, and the surface has no defects but those named."}, "known_errors": ["Against 87 measured barriers on flat faces, mostly of metals, r²SCAN+rVV10's median error is 26% (0.08 eV), more often too high than too low, which misses our mark of 20%. Between cases that share an adatom or a substrate and differ by over 0.1 eV, it has the right order in 169 of 186 pairs, with a mean error of 47% of the mean difference. The measurements have errors too, and those of different laboratories sometimes differ severalfold. On the 67 that all three have, the median errors are 25% in r²SCAN+rVV10, 26% in PBEsol and 19% in RPBE.", "Against 26 measured adsorption energies of metal atoms, nearly all on metals, r²SCAN+rVV10's median error is 26% (0.53 eV; always guessing the measured median gives 15%), and it binds too strongly in 21. That misses our mark of 10%.", "A harder search from other starts, begun on another potential, was made for 24 random cases of this sort. It changed none of 31 barriers by over 0.03 eV, and 2 more had a value in only one of the searches. Rearranged structures are only met by chance, and it met one over 0.1 eV below the usual search's lowest in 1 of those cases. In one its lowest site was 1.6 eV (20%) higher.", "In 15 random cases on flat metals, two more layers with a finer k-mesh and more vacuum changed barriers by a mean of 0.01 eV (2% of their mean size) and at most 0.03 eV, and adsorption energies by a mean of 0.04 eV (1% or less of their mean size) and at most 0.14 eV. In 1 case the larger cell gave no barrier. In one more the two cells' lowest sites were unlike structures, 2.8 eV apart.", "In 11 random cases on flat metals, a wider cell changed barriers by a mean of 0.01 eV (3% of their mean size) and at most 0.07 eV, and adsorption energies by a mean of 0.04 eV (1% of their mean size) and at most 0.11 eV. In one more the two cells' lowest sites were unlike structures, 1.1 eV apart."], "meanings": "An adsorption energy is from the clean slab and the free atom, and is negative where the atom binds. A barrier for hopping is the highest saddle on the lowest route that was found from the adatom's lowest site to a copy of it, less that site's energy. A structure counts as rearranged, and not as a site, if an atom of the slab has left its place, or if the adatom lies over 2 Å below where it would touch the slab from above (by covalent radii). In an exchange the adatom takes a surface atom's place, and that atom becomes the adatom. Its barrier also counts from the lowest site.", "energies_eV": {"barrier for hopping, in the easiest direction": {"r²SCAN+rVV10": 1.861, "PBEsol": 1.905, "RPBE": 1.883}, "barrier for exchange with a surface atom": {"r²SCAN+rVV10": 2.297, "PBEsol": 2.217, "RPBE": 2.225}, "adsorption energy": {"r²SCAN+rVV10": -7.958, "PBEsol": -8.749, "RPBE": -7.195}}, "agreement_between_methods": ["The barrier for hopping spans 0.044 eV among these 3 methods, or 2% of their mean size.", "The adsorption energy spans 1.554 eV among these 3 methods, or 20% of their mean size.", "Of the easiest hop and exchange, the easiest hop is lower in r²SCAN+rVV10, PBEsol and RPBE.", "They agree on the sign of each energy that more than one of them gives."], "rates_per_second": {"about": "At 25, 100, 250 and 400 °C, for crossing one copy of that saddle from the site that its barrier counts from, by transition-state theory with no tunnelling or recrossing. Every method takes r²SCAN+rVV10's prefactors, which treat the adatom alone, on a held slab, as a quantum harmonic oscillator. The prefactors haven't been checked against measurements, and an error of 0.1 eV in a barrier changes a rate 49-fold at 25 °C and 5.6-fold at 400 °C.", "hopping, in the easiest direction": {"prefactor": "2.8e12, 2.8e12, 2.8e12, 2.8e12 (from vibrations of 3.6, 3.6 and 4.9 THz at the site, and 4.3 and 5.3 THz across the saddle)", "r²SCAN+rVV10": "9.6e-20, 2.0e-13, 3.2e-6, 3.2e-2", "PBEsol": "1.7e-20, 5.1e-14, 1.2e-6, 1.5e-2", "RPBE": "4.1e-20, 1.0e-13, 2.0e-6, 2.2e-2", "fastest_over_slowest": "5.5, 3.9, 2.7, 2.1"}, "exchange with a surface atom": {"prefactor": "2.8e12, 2.8e12, 2.8e12, 2.8e12 (assumed to be that for hopping in the easiest direction, so these rates may be tenfold off or more)", "r²SCAN+rVV10": "4.1e-27, 2.6e-19, 2.0e-10, 1.7e-5", "PBEsol": "9.2e-26, 3.1e-18, 1.2e-9, 6.9e-5", "RPBE": "6.8e-26, 2.5e-18, 1.0e-9, 6.0e-5", "fastest_over_slowest": "23, 12, 5.9, 4"}}, "routes_in_r²SCAN+rVV10": {"barrier for hopping, in the easiest direction": "Routes of this height span the whole plane. On the corrected potential one of them has 1 move, of 3.3 Å, and advances by (0.0, -3.3) Å.", "barrier for exchange with a surface atom": "On the corrected potential the Ta atom that is pushed out ends 4.5 Å from where the adatom was."}, "sites_and_saddles_in_r²SCAN+rVV10": {"lowest site": {"place": "a fourfold hollow", "nearest_neighbours_A": "4 Ta at 2.56, 1 Ta at 3.04", "height_over_the_clean_slab's_outermost_atom_A": 1.46, "most_displaced_atom_of_the_slab": "Ta, by 0.20 Å", "adatom's_Bader_charge_e": -1.23, "adatom's_Hirshfeld_moment_muB": 0.0, "change_in_the_work_function_eV": -0.11, "atoms_around_the_adatom_A": "Re 0.00 0.00 0.00; Ta 1.54 -1.54 -1.34; Ta -1.54 1.54 -1.33; Ta 1.54 1.54 -1.34; Ta -1.54 -1.54 -1.34; Ta 0.00 0.00 -3.04"}, "saddle of the hop": {"energy_over_the_lowest_site_eV": 1.861, "place": "a bridge", "nearest_neighbours_A": "2 Ta at 2.34, 2 Ta at 2.73", "height_over_the_clean_slab's_outermost_atom_A": 0.96, "most_displaced_atom_of_the_slab": "Ta, by 0.60 Å", "adatom's_Bader_charge_e": -1.2, "adatom's_Hirshfeld_moment_muB": 0.0, "change_in_the_work_function_eV": 0.15, "adatom's_rough_share_of_the_motion_along_the_path": 0.86, "atoms_around_the_adatom_A": "Re 0.00 0.00 0.00; Ta -2.21 0.00 -0.77; Ta 2.21 0.00 -0.77; Ta 0.00 1.55 -2.25; Ta 0.00 -1.55 -2.25; Ta 1.68 -3.19 -0.92; Ta -1.68 -3.19 -0.92; Ta 1.68 3.19 -0.91; Ta -1.68 3.19 -0.91"}, "saddle of the exchange": {"energy_over_the_lowest_site_eV": 2.297, "nearest_neighbours_A": "1 Ta at 2.41, 2 Ta at 2.61, 1 Ta at 2.63", "height_over_the_clean_slab's_outermost_atom_A": 0.51, "most_displaced_atom_of_the_slab": "Ta, by 1.46 Å, with its neighbours 1 Re at 2.63, 1 Ta at 2.64, 2 Ta at 2.73 Å", "adatom's_Bader_charge_e": -1.32, "adatom's_Hirshfeld_moment_muB": 0.0, "change_in_the_work_function_eV": 0.13, "adatom's_rough_share_of_the_motion_along_the_path": 0.61, "atoms_around_the_adatom_A": "Re 0.00 0.00 0.00; Ta 0.73 0.72 -2.19; Ta -0.89 2.42 -0.39; Ta 2.42 -0.90 -0.39; Ta -1.85 -1.86 0.25; Ta -2.46 0.51 -1.78; Ta 0.52 -2.47 -1.78; Ta 2.21 2.21 -0.46; Ta -0.98 -0.98 -3.67"}, "end of the exchange": {"nearest_neighbours_A": "1 Ta at 2.49, 1 Ta at 2.58, 2 Ta at 2.68, 1 Ta at 2.80", "height_over_the_clean_slab's_outermost_atom_A": -0.07, "most_displaced_atom_of_the_slab": "Ta, by 2.60 Å, with its neighbours 1 Re at 2.49, 2 Ta at 2.67, 1 Ta at 2.73, 1 Ta at 3.04 Å", "place": "in the place of the atom that it pushed out", "adatom's_Bader_charge_e": -1.17, "adatom's_Hirshfeld_moment_muB": 0.0, "change_in_the_work_function_eV": -0.17, "atoms_around_the_adatom_A": "Re 0.00 0.00 0.00; Ta 1.37 -1.37 1.56; Ta 1.50 -1.50 -1.48; Ta -1.76 -1.49 -1.37; Ta 1.49 1.77 -1.37; Ta -1.75 1.75 -1.31; Ta -0.15 0.15 -3.08; Ta -0.11 -3.11 0.18; Ta 3.11 0.11 0.18; Ta -3.45 0.11 0.09; Ta -0.11 3.45 0.09"}}, "clean_surface": {"work_function_eV": {"r²SCAN+rVV10": 3.9, "PBEsol": 3.87, "RPBE": 3.62}, "top_layer's_d_band_centre_from_the_Fermi_level_eV": {"r²SCAN+rVV10": {"Ta": 0.92}}}, "free_atom": {"moment_muB": {"r²SCAN+rVV10": 5.0, "PBEsol": 5.0, "RPBE": 5.0}}, "run_times": ["r²SCAN+rVV10 relaxation of a bulk metal in the DFT code (1 atoms): 12 s on 8 vCPUs (AMD EPYC).", "r²SCAN+rVV10 relaxation of a clean slab (96 atoms): 1,426 s on 16 vCPUs (AMD EPYC).", "search for sites and paths on the learned potential PET-MAD-S v1.6.0 (97 atoms): 322 s on 8 vCPUs (AMD EPYC).", "r²SCAN+rVV10 single points that steer the search in the DFT code, 4 runs (97 atoms): 20 to 45 s each on one H100.", "search for sites and paths on the learned potential PET-OMat-S v1.0.0, corrected to the DFT points so far, 3 runs (97 atoms): 92 to 368 s each on 8 vCPUs (AMD EPYC, Intel Xeon).", "r²SCAN+rVV10 points that settle a minimum, and its search for lower states, in the DFT code, 2 runs (97 atoms): 89 s each on one H100.", "r²SCAN+rVV10 points that settle a saddle, and its search for lower states, in the DFT code, 2 runs (97 atoms): 95 to 111 s each on one H100.", "r²SCAN+rVV10 single point of a clean slab, with the search for lower states, in the DFT code (96 atoms): 3,203 s on 16 vCPUs (AMD EPYC).", "r²SCAN+rVV10 states of a free atom in the DFT code (1 atoms): 34 s on 8 vCPUs (AMD EPYC).", "r²SCAN+rVV10 single points for the adatom's vibrations in the DFT code, 2 runs (97 atoms): 32 to 43 s each on one H100.", "PBEsol relaxation of a bulk metal in the DFT code (1 atoms): 8 s on 8 vCPUs (AMD EPYC).", "PBEsol relaxation of a clean slab, 2 runs (96 atoms): 50 to 502 s each on 16 vCPUs (AMD EPYC).", "PBEsol single point of a clean slab, with the search for lower states, in the DFT code (96 atoms): 601 s on 16 vCPUs (AMD EPYC).", "PBEsol states of a free atom in the DFT code (1 atoms): 11 s on 8 vCPUs (AMD EPYC).", "PBEsol points that settle a minimum, and its search for lower states, in the DFT code (97 atoms): 35 s on one H100.", "PBEsol points that settle a saddle, and its search for lower states, in the DFT code, 2 runs (97 atoms): 45 to 69 s each on one H100.", "RPBE relaxation of a bulk metal in the DFT code (1 atoms): 9 s on 8 vCPUs (AMD EPYC).", "RPBE relaxation of a clean slab, 2 runs (96 atoms): 108 to 612 s each on 16 vCPUs (AMD EPYC, Intel Xeon).", "RPBE single point of a clean slab, with the search for lower states, in the DFT code (96 atoms): 774 s on 16 vCPUs (Intel Xeon).", "RPBE states of a free atom in the DFT code (1 atoms): 10 s on 8 vCPUs (AMD EPYC).", "RPBE points that settle a minimum, and its search for lower states, in the DFT code (97 atoms): 41 s on one H100.", "RPBE points that settle a saddle, and its search for lower states, in the DFT code, 2 runs (97 atoms): 44 to 95 s each on one H100."]}